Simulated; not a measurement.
{"formula": "NH4CsF2", "space_group": "Pnma", "property": "Seebeck coefficient against doping and temperature", "of": {"carriers": "electrons"}, "method": {"name": "Boltzmann equation at a constant relaxation time, on HSE06's bands with spin–orbit coupling, as our own script fitted them to its levels and r²SCAN's", "program": "The DFT code and BoltzTraP2 26.3.1", "known_error": "In our only tests with gaps over 1 eV in r²SCAN, on three oxides and TiCoSb, whose gaps reach 2.2 eV, it fell short of all 14 measured coefficients, typically by a third. Our checks add no k-points between the lines that a note describes, so a value can occasionally be off by several times what they show, above all where many bands cross near an edge, as in a supercell."}, "notes": ["Each mass is that of one parabolic band with as many electrons and the same conductivity or Seebeck coefficient.", "The values without an axis are for grains of all orientations side by side.", "While one sign of carrier conducts, the coefficient depends on how the relaxation time changes with energy, and not on its length. The second set of values has scattering in proportion to the density of states, which in doped crystals missed measurements by more, nearly always falling short, and sometimes had the wrong sign.", "The highest power factor is sought among the dopings of 10¹⁷ to 10²¹ per cm³ that give the coefficient the carriers' own sign, and leave the Fermi level within 0.5 eV of the gap.", "Doping only moves the Fermi level in the static crystal's bands, which is crude at 10²¹ per cm³. Phonon drag and polarons are left out, and whether the crystal can be so doped or so heated isn't calculated.", "The remaining notes are on the crystal's structure and ground state.", "The gap in r²SCAN is typically 20 to 30% too narrow, by our tests."], "caution": "Some of these results are doubtful; see the notes after them.", "values": {"net_doping_per_cm3": [1e+18, 1e+19, 1e+20, 1e+21], "seebeck_coefficient_microvolt_per_K": {"300 K": [-406, -215, -70, null], "600 K": [-497, -302, -127, null], "900 K": [-551, -354, -170, null]}, "seebeck_coefficient_with_scattering_by_density_of_states_microvolt_per_K": {"300 K": [-361, -174, -46, null], "600 K": [-450, -256, -91, null], "900 K": [-502, -306, -127, null]}, "seebeck_coefficient_by_axis_microvolt_per_K": {"a": {"300 K": [-407, -216, -71, null], "600 K": [-498, -302, -128, null], "900 K": [-552, -355, -170, null]}, "b": {"300 K": [-406, -215, -70, null], "600 K": [-496, -300, -126, null], "900 K": [-549, -352, -168, null]}, "c": {"300 K": [-406, -215, -70, null], "600 K": [-497, -302, -128, null], "900 K": [-552, -355, -171, null]}}, "conductivity_over_relaxation_time_1e18_per_ohm_m_s": {"300 K": [0.055, 0.54, 5.2, null], "600 K": [0.053, 0.53, 5.2, null], "900 K": [0.052, 0.52, 5.1, null]}, "conductivity_over_relaxation_time_by_axis_1e18_per_ohm_m_s": {"a": {"300 K": [0.059, 0.59, 5.7, null], "600 K": [0.058, 0.58, 5.6, null], "900 K": [0.057, 0.56, 5.5, null]}, "b": {"300 K": [0.05, 0.5, 4.8, null], "600 K": [0.049, 0.48, 4.7, null], "900 K": [0.047, 0.47, 4.6, null]}, "c": {"300 K": [0.055, 0.55, 5.3, null], "600 K": [0.054, 0.53, 5.2, null], "900 K": [0.052, 0.52, 5.2, null]}}, "fermi_level_above_the_conduction_band_bottom_eV": {"300 K": [-0.06, 0.01, 0.15, null], "600 K": [-0.17, -0.04, 0.13, null], "900 K": [-0.3, -0.12, 0.11, null]}, "conductivity_mass_in_electron_masses": {"300 K": [0.52, 0.52, 0.54, null], "600 K": [0.53, 0.53, 0.54, null], "900 K": [0.54, 0.54, 0.55, null]}, "seebeck_mass_in_electron_masses": {"300 K": [0.51, 0.51, 0.52, null], "600 K": [0.51, 0.52, 0.52, null], "900 K": [0.52, 0.52, 0.53, null]}, "highest_power_factor_over_relaxation_time_1e10_W_per_m_K2_s": {"300 K": 3.0, "600 K": 8.4, "900 K": 15}, "doping_at_that_power_factor_per_cm3": {"300 K": 3e+19, "600 K": 1e+20, "900 K": 2e+20}, "seebeck_coefficient_at_that_power_factor_microvolt_per_K": {"300 K": -130, "600 K": -130, "900 K": -135}, "gap_of_these_bands_eV": 7.71}, "structure": {"cell": {"a": 7.189, "b": 4.139, "c": 13.622}, "sites": [["Cs", "4c", 0.1084, 0.25, 0.1444], ["N", "4c", 0.3574, 0.25, 0.8934], ["H", "4c", 0.2658, 0.25, 0.8331], ["H", "4c", 0.4895, 0.25, 0.8639], ["H", "8d", 0.1698, 0.545, 0.4361], ["F", "4c", 0.1365, 0.25, 0.7398], ["F", "4c", 0.2593, 0.25, 0.4984]], "relaxed_in": "r²SCAN", "starting_structure": "a calculated one from the Materials Project"}, "ground_state": {"method": "r²SCAN", "program": "dft", "energy_above_hull_meV_per_atom": 0, "magnetic_order": "none"}, "notes_on_the_results": {"notes": ["The bands are r²SCAN's, corrected by a fit to HSE06's own levels at 38 k-points. Near the edges the fit misses a point that is left out of it by about 3 meV, on average.", "The bands have a gap of 7.71 eV, against a gap of 6.46 eV in r²SCAN with spin–orbit coupling.", "The sums count the calculated bands' states within 1.2 eV of the band edges, with BoltzTraP2's limit on the Fermi function's argument (fd._FD_XMAX) set to 60. For the second set, our script finds the mean squared velocity at each energy in bins of 0.005 meV, on up to eight randomly shifted k-meshes.", "BoltzTraP2 interpolated the bands from 378 k-points that symmetry leaves distinct, and misses further points near the edges by about 3 meV. The crystal's lattice planes lie up to 13.6 Å apart, so each k-point near a band edge was put on a line of 16 across the zone, at right angles to those planes. As a check, the sums were repeated with lines of half as many, and with a Fourier series that is smoother from one line to the next, each time with other random shifts. That changes the given tables of Seebeck coefficients and conductivities by 2% or less, with a coefficient's size taken as at least 86 μV/K and at most 500.", "A null Seebeck coefficient at one doping is where the Fermi level would lie over 0.5 eV beyond the gap, which wasn't calculated."]}, "run_times": {"this_property": ["r²SCAN+SOC single point with band energies, 4 runs (32 atoms, 24 k-points): from 25 s (bands at 8 k-points) to 40 s (bands at 67 k-points) on 16 vCPUs (Intel Xeon), summing to 2.0 min.", "Gaussian-process model of a hybrid's correction to the bands, 3 runs: 1 to 2 s each on 4 vCPUs (AMD EPYC), summing to 5 s.", "HSE06+SOC single point with band energies, 3 runs (32 atoms, 18 k-points, light settings): from 92 s (bands at 9 k-points) to 3.6 min (bands at 12 k-points) on 32 vCPUs (Intel Xeon), summing to 7.0 min.", "r²SCAN+SOC single point with band energies, 3 runs (32 atoms, 24 k-points, bands at 95 k-points): 60 s to 2.2 min each on 16 vCPUs (Intel Xeon), summing to 4.3 min.", "BoltzTraP2, band interpolation and Boltzmann transport, 3 runs (32 atoms, 27 bands): from 36 s to 44 s (both of those: 378 irreducible k-points) on 4 vCPUs (AMD EPYC), summing to 2.0 min.", "Together these used 5.5 vCPU-hours."]}}